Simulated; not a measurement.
{"material": "Ti₂AlC on AlN(10-10)", "family": "contacts to nitride semiconductors", "design": {"semiconductor": "AlN", "face": "(10-10)", "contact": "Ti2AlC"}, "name": "Ti₂AlC on AlN(10-10)", "semiconductor": "AlN", "semiconductor_face": "(10-10)", "contact": "Ti2AlC", "contact_structure": "MAX phase", "contact_space_group": "P6_3/mmc", "spin": "none, so any magnetic order is left out", "terminating_element": null, "segregated_element": null, "method": "Periodic cells of alternating semiconductor and contact, each with two interfaces and its own orientation of the contact, which takes the strain. The learned potential PET-MAD chose each cell's endings and arrangement. Our DFT code then relaxed all but the semiconductor's middle in r²SCAN (PAW, 480 eV). A barrier joins r²SCAN's Fermi level to the bulk's HSE06 band edges through the electrostatic potential in that middle, with spin–orbit coupling in the valence edge. It and the interface energy are means of the cell's two interfaces. The interface energy is against the bulk semiconductor and the strained contact, whose strain energy is the learned potential's, at the chemical potentials given, which are in the middle of any range that is left free, and against the pure element for any added atoms. That with no reservoir has each cell at the potentials that favour it least, of those that the two crystals allow. A relaxation has settled once its forces are under 0.12 eV/Å and the next step promises under 0.03 eV, or once they are under 0.35 eV/Å and two steps have gained under 0.03 eV.", "check_against_measurements": {"summary": "This method failed its comparison with measurements on such contacts. Against published electron barriers of 13 contacts on GaN and AlN, it was 1.16 eV off (root mean square), though studies of n-type and p-type layers differ by more than that among themselves. Within one study, the difference between two contacts was 1.00 eV off, which is worse than the 0.42 eV of predicting none. AlGaN₂, BN, most compounds and interface energies are unchecked. That comparison came before the search was made to favour stoichiometric faces, and a rerun of most of its cases was still worse than predicting none. The calculated gaps of GaN and AlN are 3.15 and 5.61 eV, against a measured 3.43 (Liu et al., MRS Proceedings) and 6.02 (Physical Review B 82, 075208, 2010). So these values are this method's, and aren't known to be a real contact's.", "properties": {}}, "notes": ["with one cell, the barrier is that of the arrangement found, and another search could give a different one", "every interface is clean and at 0 K; the search lets the outer 3 to 4 Å of each crystal mix, which for a reactive metal can take up most or all of the contact, as that may be only 11 Å thick", "the search is short and can miss the lowest arrangement, and the barriers have no image lowering or band bending", "the k-mesh is shifted to leave out the zone's centre, so states at a band's very edge aren't sampled; a negative barrier means that the Fermi level lies in the band, and its size is rough", "VASP supplied the band edges' small steps from the k-mesh to the true extrema, and the spin–orbit shift", "in choosing the cells, any more or less N than a stoichiometric face has was priced at whichever end of the semiconductor's range of chemical potentials favours it least"], "electron_barrier_eV": 2.4, "hole_barrier_eV": 3.21, "hse06_band_gap_eV": 5.61, "interface_energy_J_per_m2": 0.71, "interface_energy_with_no_reservoir_J_per_m2": 2.4, "values_are": "means over the cells", "cells_without_a_result": 0, "barrier_standard_error_eV": 0.27, "barrier_standard_error_is": "from the 0.27 eV by which such a contact's cells usually scatter", "chemical_potentials_against_the_elements_eV": {"Al": -1.63, "N": -1.63, "Ti": -0.42, "C": -0.84}, "cells": [{"contact_face": "(0001)", "contact_strains_percent": [1.7, -6.0], "area_angstrom2": 30.9, "formula": "C16Al48N36Ti32", "electron_barrier_eV": 2.4, "hole_barrier_eV": 3.21, "interface_energy_J_per_m2": 0.71, "k_mesh": [6, 6, 1], "largest_force_eV_per_angstrom": 0.104, "relaxation_settled": true, "thickest_mixed_layer_angstrom": 0.0, "contact_atoms": 60, "contact_atoms_over_3.6_angstrom_from_the_semiconductors": 52, "structure_from_the_learned_potential": {"lattice_angstrom": [[3.106, 4.974, 0.0], [-3.106, 4.974, 0.0], [1.542, 2.48, 49.89]], "species": ["Ti", "Ti", "Ti", "Ti", "C", "C", "C", "C", "Ti", "Ti", "Ti", "Ti", "N", "N", "Al", "Al", "N", "N", "Al", "Al", "N", "N", "Al", "Al", "N", "N", "Al", "Al", "Al", "N", "Al", "N", "Al", "N", "Al", "N", "Al", "N", "Al", "N", "Al", "N", "Al", "N", "Al", "N", "Al", "N", "Al", "N", "Al", "N", "Al", "N", "Al", "N", "Al", "N", "Al", "N", "Al", "N", "Al", "N", "Al", "N", "Al", "N", "Al", "Al", "N", "N", "Al", "Al", "N", "N", "Al", "N", "N", "Al", "Al", "Al", "N", "N", "Ti", "Ti", "Ti", "Ti", "C", "C", "C", "C", "Ti", "Ti", "Ti", "Ti", "Al", "Al", "Al", "Al", "Ti", "Ti", "Ti", "Ti", "C", "C", "C", "C", "Ti", "Ti", "Ti", "Ti", "Al", "Al", "Al", "Al", "Ti", "Ti", "Ti", "Ti", "C", "C", "C", "C", "Ti", "Ti", "Ti", "Ti", "Al", "Al", "Al", "Al"], "cartesian_positions_angstrom": [[1.553, 7.35, -15.709], [-1.553, 7.35, -15.709], [0.001, 9.828, -15.713], [0.001, 4.854, -15.713], [0.001, 6.542, -14.559], [0.001, 1.568, -14.559], [-1.552, 4.035, -14.521], [1.554, 4.035, -14.521], [-1.553, 5.7, -13.436], [1.553, 5.7, -13.436], [0.001, 8.212, -13.271], [0.001, 3.238, -13.271], [-0.002, 8.044, -11.209], [-0.002, 3.07, -11.209], [0.0, 4.952, -11.142], [0.0, 9.926, -11.142], [-1.554, 5.581, -10.311], [1.552, 5.581, -10.311], [-1.554, 7.467, -10.324], [1.552, 7.467, -10.324], [-1.554, 3.08, -8.537], [1.552, 3.08, -8.537], [-1.554, 4.974, -8.488], [1.552, 4.974, -8.488], [-0.001, 0.598, -7.625], [-0.001, 5.571, -7.625], [-0.001, 7.47, -7.62], [-0.001, 2.496, -7.62], [0.0, 4.986, -5.814], [-0.0, 3.088, -5.84], [0.0, 0.012, -5.814], [-0.0, 8.062, -5.84], [-1.553, 2.501, -4.931], [1.553, 5.576, -4.931], [1.553, 2.501, -4.931], [-1.553, 5.576, -4.931], [1.553, 4.988, -3.138], [1.553, 3.089, -3.138], [-1.553, 4.988, -3.138], [-1.553, 3.089, -3.138], [0.0, 2.501, -2.242], [0.0, 0.602, -2.242], [0.0, 7.475, -2.242], [0.0, 5.576, -2.242], [0.0, 0.014, -0.448], [0.0, 8.062, -0.448], [0.0, 4.988, -0.448], [0.0, 3.089, -0.448], [1.553, 2.501, 0.448], [-1.553, 5.576, 0.448], [-1.553, 2.501, 0.448], [1.553, 5.576, 0.448], [-1.553, 4.988, 2.242], [-1.553, 3.089, 2.242], [1.553, 4.988, 2.242], [1.553, 3.089, 2.242], [0.0, 7.475, 3.138], [0.0, 5.576, 3.138], [0.0, 2.501, 3.138], [0.0, 0.602, 3.138], [0.0, 4.988, 4.931], [0.0, 3.089, 4.931], [0.0, 0.014, 4.931], [0.0, 8.062, 4.931], [-1.553, 2.499, 5.813], [1.553, 5.575, 5.84], [1.553, 2.499, 5.813], [-1.553, 5.575, 5.84], [-1.552, 4.983, 7.621], [1.554, 4.983, 7.621], [-1.552, 3.084, 7.624], [1.554, 3.084, 7.624], [0.001, 2.489, 8.488], [0.001, 7.462, 8.488], [0.0, 0.595, 8.537], [0.0, 5.569, 8.537], [0.001, 9.954, 10.322], [0.001, 3.094, 10.31], [0.001, 8.068, 10.31], [0.001, 4.98, 10.322], [-1.551, 7.442, 11.143], [1.555, 7.442, 11.143], [-1.553, 5.557, 11.211], [1.553, 5.557, 11.211], [-1.553, 5.734, 13.27], [1.553, 5.734, 13.27], [-0.001, 8.192, 13.432], [-0.001, 3.219, 13.432], [-0.0, 1.552, 14.515], [-0.0, 6.526, 14.515], [1.553, 4.062, 14.552], [-1.553, 4.062, 14.552], [-1.553, 7.347, 15.708], [0.0, 9.843, 15.708], [0.0, 4.869, 15.708], [1.553, 7.347, 15.708], [-0.005, 8.157, 18.006], [1.548, 5.67, 18.007], [-1.558, 5.67, 18.007], [-0.005, 3.184, 18.006], [-0.006, 9.837, 20.306], [1.547, 7.35, 20.306], [-1.559, 7.35, 20.306], [-0.006, 4.863, 20.306], [1.548, 4.051, 21.474], [-0.005, 6.538, 21.474], [-0.005, 1.564, 21.474], [-1.558, 4.051, 21.474], [-0.005, 8.213, 22.644], [1.548, 5.726, 22.644], [-1.558, 5.726, 22.644], [-0.005, 3.24, 22.644], [-0.007, 9.898, 24.943], [1.546, 7.411, 24.943], [-1.56, 7.411, 24.943], [-0.007, 4.925, 24.943], [-0.004, 8.207, 27.242], [1.548, 5.72, 27.242], [-1.558, 5.72, 27.242], [-0.004, 3.233, 27.242], [1.549, 4.043, 28.407], [-0.004, 6.53, 28.408], [-0.004, 1.557, 28.408], [-1.557, 4.043, 28.407], [-0.004, 9.83, 29.579], [1.549, 7.343, 29.58], [-1.557, 7.343, 29.58], [-0.004, 4.856, 29.579], [-0.009, 8.148, 31.88], [1.544, 5.66, 31.878], [-1.562, 5.66, 31.878], [-0.009, 3.174, 31.88]]}, "structure_relaxed_in_r2scan": {"lattice_angstrom": [[3.106, 4.974, 0.0], [-3.106, 4.974, 0.0], [1.549, 2.472, 49.893]], "species": ["Ti", "Ti", "Ti", "Ti", "C", "C", "C", "C", "Ti", "Ti", "Ti", "Ti", "N", "N", "Al", "Al", "N", "N", "Al", "Al", "N", "N", "Al", "Al", "N", "N", "Al", "Al", "Al", "N", "Al", "N", "Al", "N", "Al", "N", "Al", "N", "Al", "N", "Al", "N", "Al", "N", "Al", "N", "Al", "N", "Al", "N", "Al", "N", "Al", "N", "Al", "N", "Al", "N", "Al", "N", "Al", "N", "Al", "N", "Al", "N", "Al", "N", "Al", "Al", "N", "N", "Al", "Al", "N", "N", "Al", "N", "N", "Al", "Al", "Al", "N", "N", "Ti", "Ti", "Ti", "Ti", "C", "C", "C", "C", "Ti", "Ti", "Ti", "Ti", "Al", "Al", "Al", "Al", "Ti", "Ti", "Ti", "Ti", "C", "C", "C", "C", "Ti", "Ti", "Ti", "Ti", "Al", "Al", "Al", "Al", "Ti", "Ti", "Ti", "Ti", "C", "C", "C", "C", "Ti", "Ti", "Ti", "Ti", "Al", "Al", "Al", "Al"], "cartesian_positions_angstrom": [[1.553, 7.379, -15.737], [-1.553, 7.379, -15.737], [0.0, 9.838, -15.733], [0.0, 4.864, -15.733], [0.0, 6.564, -14.597], [0.0, 1.59, -14.597], [-1.553, 4.066, -14.537], [1.553, 4.066, -14.537], [-1.553, 5.734, -13.472], [1.553, 5.734, -13.472], [0.0, 8.219, -13.287], [0.0, 3.246, -13.287], [0.0, 8.051, -11.224], [0.0, 3.078, -11.224], [0.0, 4.979, -11.172], [0.0, 9.952, -11.172], [-1.553, 5.588, -10.286], [1.553, 5.588, -10.286], [-1.553, 7.473, -10.346], [1.553, 7.473, -10.346], [-1.553, 3.087, -8.53], [1.553, 3.087, -8.53], [-1.553, 4.981, -8.504], [1.553, 4.981, -8.504], [0.0, 0.601, -7.615], [0.0, 5.574, -7.615], [-0.0, 7.474, -7.633], [-0.0, 2.5, -7.633], [-0.0, 4.986, -5.827], [-0.0, 3.088, -5.83], [-0.0, 0.013, -5.827], [-0.0, 8.061, -5.83], [-1.553, 2.501, -4.931], [1.553, 5.576, -4.931], [1.553, 2.501, -4.931], [-1.553, 5.576, -4.931], [1.553, 4.988, -3.138], [1.553, 3.089, -3.138], [-1.553, 4.988, -3.138], [-1.553, 3.089, -3.138], [0.0, 2.501, -2.242], [0.0, 0.602, -2.242], [0.0, 7.475, -2.242], [0.0, 5.576, -2.242], [0.0, 0.014, -0.448], [0.0, 8.062, -0.448], [0.0, 4.988, -0.448], [0.0, 3.089, -0.448], [1.553, 2.501, 0.448], [-1.553, 5.576, 0.448], [-1.553, 2.501, 0.448], [1.553, 5.576, 0.448], [-1.553, 4.988, 2.242], [-1.553, 3.089, 2.242], [1.553, 4.988, 2.242], [1.553, 3.089, 2.242], [0.0, 7.475, 3.138], [0.0, 5.576, 3.138], [0.0, 2.501, 3.138], [0.0, 0.602, 3.138], [0.0, 4.988, 4.931], [0.0, 3.089, 4.931], [0.0, 0.014, 4.931], [0.0, 8.062, 4.931], [-1.553, 2.499, 5.826], [1.553, 5.574, 5.83], [1.553, 2.499, 5.826], [-1.553, 5.574, 5.83], [-1.553, 4.987, 7.633], [1.553, 4.987, 7.633], [-1.553, 3.087, 7.614], [1.553, 3.087, 7.614], [-0.0, 2.494, 8.504], [-0.0, 7.467, 8.504], [-0.0, 0.6, 8.529], [-0.0, 5.574, 8.529], [-0.001, 9.96, 10.345], [-0.001, 3.102, 10.286], [-0.001, 8.075, 10.286], [-0.001, 4.986, 10.345], [-1.554, 7.465, 11.171], [1.552, 7.465, 11.171], [-1.554, 5.564, 11.222], [1.552, 5.564, 11.222], [-1.555, 5.73, 13.285], [1.551, 5.73, 13.285], [-0.002, 8.219, 13.47], [-0.002, 3.245, 13.47], [-0.002, 1.577, 14.535], [-0.002, 6.551, 14.535], [1.551, 4.075, 14.595], [-1.555, 4.075, 14.595], [-1.555, 7.348, 15.73], [-0.002, 9.863, 15.735], [-0.002, 4.889, 15.735], [1.551, 7.348, 15.73], [-0.002, 8.106, 18.025], [1.551, 5.627, 18.029], [-1.555, 5.627, 18.029], [-0.002, 3.133, 18.025], [-0.003, 9.852, 20.315], [1.55, 7.363, 20.317], [-1.556, 7.363, 20.317], [-0.003, 4.878, 20.315], [1.55, 4.062, 21.485], [-0.003, 6.548, 21.486], [-0.003, 1.575, 21.486], [-1.556, 4.062, 21.485], [-0.003, 8.22, 22.65], [1.55, 5.733, 22.651], [-1.556, 5.733, 22.651], [-0.003, 3.246, 22.65], [-0.003, 9.961, 24.945], [1.55, 7.474, 24.945], [-1.556, 7.474, 24.945], [-0.003, 4.988, 24.945], [-0.003, 8.216, 27.239], [1.55, 5.728, 27.239], [-1.556, 5.728, 27.239], [-0.003, 3.242, 27.239], [1.55, 4.057, 28.405], [-0.003, 6.544, 28.404], [-0.003, 1.57, 28.404], [-1.556, 4.057, 28.405], [-0.003, 9.846, 29.574], [1.55, 7.358, 29.573], [-1.556, 7.358, 29.573], [-0.003, 4.873, 29.574], [-0.004, 8.098, 31.865], [1.55, 5.618, 31.861], [-1.556, 5.618, 31.861], [-0.004, 3.124, 31.865]]}}], "notes_on_the_results": {"notes": ["the search could add or remove atoms at the chemical potentials given, as if from a reservoir, and the interface energy includes what that gained; had the two crystals been their only source, with pure elements left over, the same cells would give 2.40 J/m², or less if those elements reacted in turn"]}, "run_times": ["structure search with the learned potential PET-MAD (132 atoms): 637 s on 16 vCPUs (AMD EPYC).", "r²SCAN relaxation in our DFT code (132 atoms): 295 s on 16 vCPUs (AMD EPYC).", "r²SCAN single point in our DFT code (132 atoms): 361 s on 16 vCPUs (AMD EPYC)."]}